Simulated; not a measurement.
{"formula": "FeCo8", "space_group": "I4/mmm", "property": "plasma frequency and Fermi velocity", "method": {"name": "r²SCAN", "program": "The DFT code and BoltzTraP2 26.3.1", "known_error": "In our tests on 28 metals, its plasma frequencies missed the measured ones by 13% in the median and were mostly too high, most of all in the magnets Fe and FeSn, at 1.7 and 2.6 times the measured."}, "notes": ["BoltzTraP2 interpolated the bands from 3458 irreducible k-points. The sums over the Fermi surface are at 300 K, without spin–orbit coupling. The plasma frequency is Drude's, unscreened. All electrons are taken to have one mean free path λ, which isn't calculated. Correlations that make electrons heavier are left out.", "These are the figures of the magnetic order that is given, and can change much with that order.", "The remaining notes are on the crystal's structure and ground state.", "r²SCAN puts the magnetic metals Cr, Fe and Co too low in energy beside many of their compounds, so one that has been made can seem unstable, most of all where that element is among its competing phases.", "r²SCAN can give a metal moments that are too large, or that the real one lacks, and can choose the wrong order."], "values": {"plasma_frequency_eV": 7.06, "rms_fermi_velocity_1e5_m_per_s": 5.43, "resistivity_times_mean_free_path_1e-16_ohm_m2": 7.15, "lowest_plasma_frequency_eV": 7.02, "highest_plasma_frequency_eV": 7.16, "resistivity_times_mean_free_path_along_best_axis_1e-16_ohm_m2": 6.39, "resistivity_times_mean_free_path_along_worst_axis_1e-16_ohm_m2": 7.6, "spin_polarisation_of_current_percent": 58}, "structure": {"cell": {"a": 7.482, "c": 3.523}, "sites": [["Fe", "2a", 0, 0, 0], ["Co", "8h", 0.3308, 0.3308, 0], ["Co", "8i", 0.3369, 0, 0]], "relaxed_in": "r²SCAN", "starting_structure": "a calculated one from the Open Quantum Materials Database"}, "ground_state": {"method": "r²SCAN", "program": "dft", "energy_above_hull_meV_per_atom": 44, "magnetic_order": "ferromagnetic"}, "notes_on_the_results": {"notes": ["The plasma frequency is 7.02 eV in the ab plane and 7.16 along c, with a root mean square of 7.06.", "The resistivity times λ is 7.60 × 10⁻¹⁶ Ω m² in the ab plane and 6.39 along c, with a harmonic mean of 7.15.", "The mean plasma frequency is 6.29 eV for the majority spin and 3.22 eV for the minority spin, which add in squares. In these sums the two spins have 0.13 and 0.58 states per eV and atom, with root-mean-square velocities of 11.4 and 2.74 × 10⁵ m/s. With one relaxation time, the current's spin polarisation is 58%, in favour of the majority spin."]}, "run_times": {"this_property": ["r²SCAN single point with band energies, 21 runs (9 atoms, 1,029 k-points, spin-polarised): from 14 s (bands at 323 k-points) to 25 s (bands at 384 k-points) on 16 vCPUs (AMD EPYC), summing to 7.0 min.", "BoltzTraP2, band interpolation and Boltzmann transport, 4 runs (9 atoms): from 35 s (19 bands, 110 irreducible k-points) to 54 s (20 bands, 1,292 irreducible k-points) on 4 vCPUs, summing to 2.9 min.", "BoltzTraP2, band interpolation and Boltzmann transport (9 atoms, 20 bands, 3,458 irreducible k-points): 2.0 min on 32 vCPUs (AMD EPYC).", "Together these used 3.2 vCPU-hours."]}}